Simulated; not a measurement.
{"formula": "Rb2PuTa3O12", "space_group": "R-3m", "property": "relaxed structure and formation energy", "method": {"name": "r²SCAN+U (U = 1 eV on Pu)", "program": "dft", "known_error": "On 18 oxides and halides of Np and Pu in our tests, each left out of the fit of its elements' energies, it missed measured formation enthalpies by 0.04 eV per atom on average, but, partly against estimated enthalpies, it put some halides 0.05 to 0.27 too low."}, "notes": ["A learned potential took the relaxation's first steps, and DFT finished it. No distortion of lower symmetry was looked for, except any that an order of spins or orbitals brings, so the crystal may be unstable against one.", "The values with spin–orbit coupling rest on a further run, with no atom moved and the spins started along c. All the others leave it out.", "The hull is built from a list of measured and predicted phases of these elements, in the same method. Most of those were relaxed by a learned potential and then loosely by DFT, which in a few left the potential's cell as it was.", "The energies of the metals with a U, and of O₂, F₂ and Cl₂, each have a shift that is fitted to measured formation enthalpies.", "The density takes Pu's mass number as 244.", "A label such as O1 counts that element's sites, in the structure's order.", "The formation energy is relative to bcc Rb, Pu's fitted energy, bcc Ta and O₂'s fitted energy.", "Our list of phases has no other structure of this formula, so none was compared.", "The moments on plutonium are the spins alone, without the orbital moment, which opposes the spin and is usually as large or larger. The real moments on plutonium, and their order, may be quite different, or they may vanish.", "Plutonium has no stable isotope, so this crystal is radioactive.", "Its gap is called direct or indirect in the zone of the magnetic cell, which is twice as large as the crystal's primitive cell and folds its bands.", "The formation energy isn't corrected for spin–orbit coupling.", "In our tests on NpO₂ and PuO₂, the gap in r²SCAN+U was 0.9 to 1.4 eV too narrow (against the measured gaps in McCleskey et al., J. Appl. Phys. 113, 013515, 2013).", "With spin–orbit coupling a gap in r²SCAN+U is usually too narrow, so it needn't be nearer the real one than the gap without.", "r²SCAN+U can choose the wrong magnetic order, or give one to a crystal that really has none."], "caution": "Some of these results are doubtful; see the notes after them.", "values": {"formation_energy_eV_per_atom": -2.83, "energy_above_hull_meV_per_atom": 50, "band_gap_eV": 1.5, "gap_is_direct": false, "least_direct_gap_eV": 1.6, "density_g_per_cm3": 6.52, "volume_Å3_per_atom": 16.28, "magnetic_order": "antiferromagnetic", "kind_of_order_is_decided_in_this_method": true, "net_moment_μB_per_formula_unit": 0.0, "band_gap_with_spin_orbit_eV": 1.39, "dimensions_of_bonding": 3, "is_polar": false, "nearest_neighbours_Å": {"Ta–O": 1.95, "Pu–O": 1.99, "Rb–O": 3.14}, "neighbours": {"Rb": "15 O at 3.14 to 3.72 Å [3 more O at 4.16 Å]", "Pu": "6 O at 1.99 Å [PuO₆ octahedron]", "Ta": "6 O (4 at 1.95 and 2 at 2.02 Å) [TaO₆ octahedron]", "O1": "2 Ta at 1.95 Å (142° apart) and 2 Rb at 3.14 and 3.56 Å", "O2": "1 Pu at 1.99 Å, 1 Ta at 2.02 Å and 3 Rb (1 at 3.44 and 2 at 3.72 Å)"}, "shortest_distances_of_other_pairs_Å": {"Ta–Ta": 3.69, "Pu–Ta": 3.77}, "lowest_mixture_of_other_formulas": [{"formula": "Rb3Ta5O14", "space_group": "Pnma", "share_of_atoms": 0.733, "formation_energy_eV_per_atom": -3.056, "structure_is_from": "the Materials Project"}, {"formula": "PuO2", "space_group": "Fm-3m", "share_of_atoms": 0.133, "formation_energy_eV_per_atom": -3.613, "structure_is_from": "the Materials Project"}, {"formula": "RbPuO4", "space_group": "P2_1/c", "share_of_atoms": 0.067, "formation_energy_eV_per_atom": -2.346, "structure_is_by_analogy": true}, {"formula": "O2", "share_of_atoms": 0.067}], "energy_above_that_mixture_meV_per_atom": 50}, "structure": {"cell": {"a": 7.381, "c": 18.632}, "sites": [["Rb", "6c", 0, 0, 0.3913], ["Pu", "3a", 0, 0, 0], ["Ta", "9d", 0.5, 0, 0.5], ["O", "18h", 0.1255, 0.8745, 0.1855], ["O", "18h", 0.1279, 0.8721, 0.9386]], "relaxed_in": "r²SCAN+U (U = 1 eV on Pu)", "before_relaxation": {"source": "a calculated one from the Alexandria database", "space_group": "R-3m", "cell": {"a": 7.458, "c": 18.839}, "sites": [["Rb", "6c", 0, 0, 0.3903], ["Pu", "3a", 0, 0, 0], ["Ta", "9d", 0.5, 0, 0.5], ["O", "18h", 0.1252, 0.8748, 0.1854], ["O", "18h", 0.1273, 0.8727, 0.9383]]}}, "notes_on_the_results": {"notes": ["Through its 6 O, Pu shares corners with 6 Ta. Through its 6 O, Ta shares corners with 2 Pu and 4 Ta (Ta–O–Ta 142°). That count leaves out Rb.", "Occupations of the f shells' natural orbitals, out of 1 for each spin, with U = 1 eV on Pu: Pu, majority 0.99, 0.50 × 2, 0.47, 0.24 × 3 and minority 0.35 × 2, 0.32, 0.21, 0.20 × 2, 0.00. These 5f orbitals are found without spin–orbit coupling, which would mix them, so the real states are combinations of them.", "The electrons with a U may settle in several states, and this is the lowest that a search found in this cell.", "Its band edges weren't searched for again with spin–orbit coupling, so its gap with that may be too wide."]}, "run_times": {"relaxation_and_ground_state": ["The learned potential PET-OMat, first guess at the structure, which DFT may not use (18 atoms): 8 s on 4 vCPUs (AMD EPYC).", "r²SCAN+U single point, 8 runs: from 15 s (18 atoms, 3×3×3 k-mesh, light settings) to 52 s (36 atoms, 16 k-points, spin-polarised, light settings) on 4 vCPUs (Intel Xeon), summing to 4.3 min.", "r²SCAN+U single point, 6 runs (spin-polarised): from 21 s (18 atoms, 5×5×5 k-mesh) to 29 s (36 atoms, 16 k-points, light settings) on 16 vCPUs (Intel Xeon), summing to 2.5 min.", "r²SCAN+U search for the lowest filling of the orbitals, 2 runs (spin-polarised, light settings): 49 s (36 atoms, 4 k-points) and 2.5 min (18 atoms, 2×2×2 k-mesh) on 4 vCPUs (Intel Xeon).", "r²SCAN+U relaxation (18 atoms, 3×3×3 k-mesh, spin-polarised, 4 steps): 32 s on 16 vCPUs (Intel Xeon).", "r²SCAN+U single point with band energies, 3 runs (36 atoms, spin-polarised): from 32 s (16 k-points, bands at 9 k-points) to 96 s (64 k-points, bands at 27 k-points) on 16 vCPUs (Intel Xeon), summing to 3.1 min.", "r²SCAN+U+SOC single point with band energies (36 atoms, 16 k-points, bands at 9 k-points): 4.5 min on 16 vCPUs (Intel Xeon).", "Together these used 3.4 vCPU-hours."]}}